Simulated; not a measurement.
{"material": "amorphous Ga₃₆Sn₃₅Zn₂₉ oxide", "family": "amorphous oxide semiconductors", "design": {"base": "Sn", "second": "Ga", "second_percent": 36, "third": "Zn", "third_percent": 29, "fourth": null, "fourth_percent": 0}, "nominal_atomic_percent": {"Ga": 14.23, "O": 60.47, "Sn": 13.83, "Zn": 11.46}, "method": "One cell of this glass, which learned potentials quenched from the melt and DFT then relaxed. One cell's values scatter about the glass's. Springs kept the hot anions from pairing. So fast a quench leaves more disorder than a real glass has, and the composition may really crystallise or unmix. VASP then calculated the cells in r²SCAN+rVV10 at one k-point, without spin. A cell counts as relaxed if no force is over 0.15 eV/Å. A learned potential proposes how the ions follow a strain or a field, and directions in which it slides are pinned. That can leave one cell's modulus a fifth too high. The moduli are Voigt's averages, an upper bound. Neighbours are counted within 1.32 times the cation's usual distance to its three nearest anions, and their means are over the cations. The mean bond length averages each kind of bond's median. The formation energy is from the elements' crystals and molecules, whose runs had their own cutoff and k-meshes, with no correction. The electrons' responses are plain r²SCAN's. ε∞ is from our DFT code, by perturbation theory on a 3×3×3 mesh, with the cells as VASP had relaxed them. The ions' part of κ is VASP's, with Born charges from a finite field at one k-point. The spectrum is VASP's, of independent electrons on a 3×3×3 mesh, with the empty bands raised by HSE06's shift. Tauc's line is fitted where α is 30,000 to 200,000 per cm, and no gap is given where it ends well below the cells' lowest transitions. The index is at 633 nm, from our DFT code's ε∞, with that spectrum's dispersion.", "check_against_measurements": {"summary": "Against measurements on dense films and bulk glasses of oxides and oxynitrides, this method's mean error, and its root-mean-square error in a change, were: density 1% low and 5% (45 cases); Young's modulus 18% low and 21% (29 cases); index 1% high and 3% (34 cases); dielectric constant κ 3% low and 37% (76 cases); Tauc gap 13% low and 23% (31 cases, and 1 with no value). Over amorphous materials of all sorts, they were 1% high and 2% for 50 bond lengths, and 1% high and 13% for 53 coordination numbers. No formation energy or thermal conductivity was compared. Those cases had ε∞ from VASP's finite field at one k-point, so the index and κ with our DFT code's ε∞ haven't been compared with measurements.", "properties": {"density": {"bar": "met", "least_change_taken_as_resolved": "12%"}, "Young's modulus": {"bar": "missed, with an error in a change of 21% (23% among films), against a bar of 11% and 64% for predicting no change", "least_change_taken_as_resolved": "26%"}, "refractive index": {"bar": "missed, with an error in a change of 4.1% among films, against a bar of 3.5% and 19% for predicting no change", "least_change_taken_as_resolved": "7%"}, "dielectric constant κ": {"bar": "missed, with an error in a change of 37% (45% among films), against a bar of 15% and 90% for predicting no change", "least_change_taken_as_resolved": "57%"}, "mean bond length": {"bar": "missed, with an error in a change of 2.7% among films, against a bar of 2% and 22% for predicting no change", "least_change_taken_as_resolved": "4%"}, "mean coordination number": {"bar": "missed, with an error in a change of 13% (15% among films), against a bar of 10% and 69% for predicting no change", "least_change_taken_as_resolved": "17%"}}}, "atoms_in_the_cell": {"Ga": 14, "O": 60, "Sn": 14, "Zn": 11}, "density_g_per_cm3": 6.048, "youngs_modulus_gpa": 97.745, "mean_coordination": 5.103, "mean_bond_length_angstrom": 2.003, "formation_energy_ev_per_atom": -1.805, "static_dielectric_constant": 14.959, "refractive_index": 2.069, "bulk_modulus_gpa": 88.004, "shear_modulus_gpa": 37.169, "electronic_dielectric_constant": 4.098, "hse06_gap_between_levels_at_gamma_ev": 2.554, "failures": [], "structure_from_the_learned_potential": {"cubic_cell_side_angstrom": 10.636, "positions_angstrom": {"Ga": [[7.522, 8.561, 7.726], [7.806, 7.148, 1.94], [1.312, 2.556, 2.884], [5.639, 4.429, 5.971], [0.125, 8.803, 2.53], [0.956, 4.222, 0.218], [0.84, 7.113, 0.036], [9.178, 0.409, 3.061], [4.24, 6.654, 6.721], [2.958, 0.736, 7.941], [4.776, 9.873, 6.029], [6.273, 9.578, 1.932], [1.692, 1.139, 5.314], [4.334, 1.255, 1.088]], "O": [[10.231, 3.131, 9.838], [6.723, 9.173, 6.059], [9.449, 9.351, 3.942], [8.479, 7.804, 9.209], [7.139, 3.003, 0.109], [8.029, 5.009, 8.831], [5.706, 6.245, 5.53], [7.875, 10.545, 1.723], [2.714, 0.308, 0.89], [5.759, 0.482, 4.978], [9.628, 2.256, 7.175], [1.313, 8.595, 1.009], [4.696, 4.837, 7.521], [4.998, 5.295, 10.29], [4.172, 2.983, 0.341], [1.399, 2.562, 1.064], [3.334, 7.232, 8.218], [2.658, 9.776, 8.844], [7.362, 3.964, 5.929], [0.664, 7.082, 3.312], [8.94, 9.954, 6.887], [7.405, 5.6, 0.908], [4.987, 5.309, 2.443], [6.954, 1.764, 7.426], [2.024, 4.166, 9.181], [2.71, 1.578, 3.693], [8.542, 7.164, 6.636], [1.767, 9.413, 3.552], [10.074, 10.507, 9.807], [9.793, 4.472, 4.867], [1.714, 2.824, 6.293], [1.428, 1.482, 8.837], [3.416, 0.649, 6.092], [10.21, 5.718, 10.261], [5.008, 10.158, 7.892], [5.37, 0.178, 0.014], [6.623, 8.139, 3.187], [1.532, 4.281, 3.432], [4.312, 2.02, 8.504], [5.409, 2.246, 2.376], [5.949, 7.656, 8.415], [6.867, 8.328, 0.644], [0.921, 7.898, 6.073], [4.671, 10.33, 2.492], [9.419, 8.05, 1.322], [1.902, 5.756, 0.759], [7.474, 10.152, 9.056], [0.209, 1.613, 4.044], [10.552, 0.105, 1.836], [10.479, 4.96, 7.335], [8.291, 1.364, 4.412], [9.983, 4.174, 1.683], [4.056, 8.125, 0.462], [3.541, 7.489, 2.986], [4.399, 3.508, 5.022], [0.52, 7.672, 8.954], [3.885, 8.36, 5.693], [2.915, 5.997, 5.522], [0.877, 0.047, 6.52], [8.555, 6.4, 3.522]], "Sn": [[8.733, 4.273, 0.029], [6.04, 0.923, 8.971], [0.628, 3.259, 7.961], [4.344, 8.655, 9.207], [0.902, 0.802, 0.15], [10.387, 5.343, 3.25], [3.046, 9.191, 1.921], [9.682, 6.439, 8.31], [8.547, 9.389, 10.617], [3.984, 3.939, 9.154], [5.759, 4.014, 1.2], [7.548, 0.459, 5.996], [2.224, 7.64, 4.59], [4.611, 1.803, 4.132]], "Zn": [[9.623, 2.656, 5.193], [10.197, 0.434, 7.94], [10.4, 9.325, 5.662], [8.096, 3.45, 7.636], [1.78, 8.383, 7.706], [7.93, 8.123, 4.701], [6.634, 6.352, 9.684], [2.456, 4.221, 5.184], [8.348, 5.571, 5.507], [3.71, 6.231, 1.244], [5.23, 6.77, 3.743]]}}, "structure_relaxed_by_dft": {"cubic_cell_side_angstrom": 10.583, "positions_angstrom": {"Ga": [[7.485, 8.649, 7.713], [7.796, 6.959, 1.874], [1.414, 2.424, 2.692], [5.65, 4.559, 6.04], [0.166, 8.738, 2.537], [0.8, 4.105, 0.151], [0.615, 7.08, 0.152], [9.205, 0.396, 3.007], [4.192, 6.797, 6.789], [3.092, 0.799, 7.945], [4.798, 9.907, 6.065], [6.313, 9.414, 1.979], [1.726, 1.062, 5.224], [4.386, 1.19, 1.219]], "O": [[10.026, 3.065, 9.611], [6.655, 9.231, 6.072], [9.383, 9.261, 3.896], [8.527, 7.901, 9.07], [6.873, 2.846, 10.404], [7.804, 5.007, 8.717], [5.643, 6.364, 5.594], [7.852, 10.473, 1.695], [2.741, 0.307, 1.164], [5.788, 0.601, 5.003], [9.587, 2.154, 6.97], [1.423, 8.534, 1.043], [4.813, 4.979, 7.688], [4.841, 5.276, 10.324], [4.059, 2.917, 0.44], [1.31, 2.397, 0.867], [3.345, 7.438, 8.309], [2.575, 9.926, 9.114], [7.341, 4.025, 5.758], [0.683, 7.031, 3.375], [8.884, 9.924, 6.847], [7.315, 5.252, 1.071], [4.809, 5.203, 2.505], [6.939, 1.868, 7.408], [1.902, 4.243, 9.061], [2.819, 1.595, 3.645], [8.48, 7.141, 6.508], [1.758, 9.391, 3.663], [10.137, 10.341, 9.661], [9.966, 4.435, 4.739], [1.63, 2.824, 6.128], [1.474, 1.542, 8.701], [3.434, 0.74, 6.072], [9.997, 5.641, 10.112], [4.898, 10.288, 7.95], [5.247, 0.114, 10.55], [6.626, 7.961, 3.198], [1.627, 4.172, 3.244], [4.362, 2.152, 8.479], [5.511, 2.256, 2.421], [5.901, 7.782, 8.393], [6.954, 8.214, 0.664], [0.83, 7.804, 6.208], [4.767, 10.232, 2.571], [9.525, 7.851, 1.208], [1.669, 5.669, 0.865], [7.46, 10.239, 9.093], [0.287, 1.485, 3.873], [10.477, 10.537, 1.696], [10.117, 4.827, 7.272], [8.312, 1.38, 4.339], [9.89, 4.036, 1.543], [4.137, 8.076, 0.625], [3.475, 7.397, 3.115], [4.377, 3.615, 5.131], [0.581, 7.564, 8.961], [3.775, 8.439, 5.762], [2.855, 5.98, 5.668], [0.934, 10.522, 6.445], [8.627, 6.263, 3.394]], "Sn": [[8.559, 4.179, 10.459], [6.144, 1.181, 9.106], [0.584, 3.218, 7.82], [4.393, 8.821, 9.373], [1.129, 0.504, 0.011], [10.45, 5.255, 3.045], [3.099, 9.109, 2.077], [9.646, 6.489, 8.194], [8.582, 9.352, 10.571], [3.845, 3.937, 9.191], [5.654, 3.985, 1.224], [7.572, 0.596, 5.993], [2.153, 7.61, 4.715], [4.662, 1.946, 4.209]], "Zn": [[9.731, 2.625, 5.022], [10.209, 0.419, 7.847], [10.301, 9.225, 5.622], [8.166, 3.521, 7.444], [1.753, 8.505, 7.793], [7.828, 8.07, 4.747], [6.189, 6.024, 9.065], [2.414, 4.248, 5.054], [8.508, 5.526, 5.351], [3.504, 6.172, 1.344], [5.187, 6.654, 3.746]]}}, "run_times": ["r²SCAN response to a field in our DFT code, 4 runs (96 to 101 atoms): 27 to 33 s each on one H100."]}